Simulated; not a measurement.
{"formula": "Ca2Nb2O7", "space_group": "P2_1", "property": "dielectric response", "method": {"name": "r²SCAN perturbation theory, at 0 K", "program": "dft", "known_error": "In our tests against measurements, in r²SCAN, electronic permittivities under 5, in transition metals' compounds, were typically 10% off (4 crystals), and static ones from 20 to 40 were 16% off (20, mostly measured at room temperature)."}, "notes": ["The indices and the reflectance, at normal incidence, hold well below the gap and above the vibrations, and the polarisability is by Clausius and Mossotti's relation. A single permittivity is a mean over directions, and the single index and the reflectance follow from the mean electronic permittivity. The principal indices are listed lowest first, and the birefringence is their spread.", "Tensors have x along a and y in the plane of a and b, and a Born tensor is that of the atom at its site's listed position, with a row for each direction of the field. An element's sites are numbered in the structure's order.", "The listed frequencies are harmonic, at Γ and transverse, with each degenerate set given once. Stability away from Γ wasn't calculated.", "The static permittivity is for a cell that keeps its shape, so it leaves out any part from a piezoelectric strain.", "The remaining notes are on the crystal's structure and ground state.", "In a wide-gap oxide of Ti, V, Nb, Ta, Mo or W, the gap in r²SCAN is typically 0 to 15% below the measured edge of absorption, by our tests."], "caution": "Some of these results are doubtful; see the notes after them.", "values": {"static_permittivity": 35.9, "electronic_permittivity": 4.47, "ionic_permittivity": 31.5, "refractive_index": 2.11, "principal_refractive_indices": [2.046, 2.127, 2.165], "birefringence": 0.119, "reflectance_below_the_gap": 0.128, "electronic_polarisability_Å3_per_formula_unit": 17.9, "static_permittivity_tensor": [[49.4, 0, 0.6], [0, 33.6, 0], [0.6, 0, 24.8]], "electronic_permittivity_tensor": [[4.69, 0, -0.01], [0, 4.52, 0], [-0.01, 0, 4.18]], "born_charges_e": [{"site": "Ca1", "mean": 2.67, "tensor": [[2.34, 0, 0.04], [-0.05, 2.76, 0.04], [-0.01, 0.18, 2.9]]}, {"site": "Ca2", "mean": 2.35, "tensor": [[2.47, 0.01, -0.01], [0.02, 2.43, -0.38], [0.01, 0.02, 2.16]]}, {"site": "Ca3", "mean": 2.33, "tensor": [[2.4, 0, -0.01], [0.02, 2.76, 0.22], [-0.01, 0.2, 1.81]]}, {"site": "Ca4", "mean": 2.7, "tensor": [[2.5, 0.01, -0.04], [-0.09, 2.73, 0.31], [0.01, -0.39, 2.88]]}, {"site": "Nb1", "mean": 6.78, "tensor": [[7.55, -0.65, -0.1], [0.72, 7.2, 0.27], [0.11, -0.67, 5.59]]}, {"site": "Nb2", "mean": 6.46, "tensor": [[7.26, 1.18, -0.04], [-0.29, 5.96, -0.67], [-0.17, 0.19, 6.17]]}, {"site": "Nb3", "mean": 6.33, "tensor": [[7.15, 1.15, 0], [-0.31, 6.08, 0.78], [0.11, 0.04, 5.77]]}, {"site": "Nb4", "mean": 6.64, "tensor": [[7.48, -0.62, 0.09], [0.66, 7.05, -0.21], [-0.13, 0.65, 5.38]]}, {"site": "O1", "mean": -2.82, "tensor": [[-1.82, -0.21, -0.06], [-0.15, -3.63, 1.54], [-0.06, 1.56, -3.02]]}, {"site": "O2", "mean": -2.67, "tensor": [[-1.91, -0.02, 0.04], [-0.11, -3.22, 1.52], [0.05, 1.39, -2.86]]}, {"site": "O3", "mean": -2.25, "tensor": [[-1.55, 0.21, 0.21], [0.18, -2.8, -1.06], [0.18, -0.96, -2.4]]}, {"site": "O4", "mean": -2.43, "tensor": [[-1.5, -0.26, -0.28], [-0.27, -2.96, -1.66], [-0.25, -1.51, -2.83]]}, {"site": "O5", "mean": -2.36, "tensor": [[-1.7, 0.15, -0.12], [0.23, -2.59, 1.07], [-0.03, 0.82, -2.78]]}, {"site": "O6", "mean": -2.79, "tensor": [[-5.47, -0.02, 0.04], [-0.07, -1.47, -0.18], [0.03, -0.04, -1.45]]}, {"site": "O7", "mean": -2.95, "tensor": [[-6.09, -0.01, 0.04], [-0.01, -1.69, -0.04], [0.01, -0.16, -1.07]]}, {"site": "O8", "mean": -2.83, "tensor": [[-5.1, 0.02, -0.02], [0.01, -1.96, -0.06], [0, 0.08, -1.43]]}, {"site": "O9", "mean": -2.83, "tensor": [[-5.47, -0.04, -0.04], [-0.07, -1.42, -0.03], [0.02, -0.15, -1.6]]}, {"site": "O10", "mean": -2.14, "tensor": [[-1.62, 0.24, -0.2], [0.23, -3.15, 0.96], [-0.21, 0.96, -1.64]]}, {"site": "O11", "mean": -2.42, "tensor": [[-1.66, 0.13, 0.15], [0.17, -2.41, -1.11], [0.07, -0.9, -3.19]]}, {"site": "O12", "mean": -2.77, "tensor": [[-1.85, -0.23, 0.04], [-0.16, -3.63, -1.34], [0.05, -1.45, -2.83]]}, {"site": "O13", "mean": -2.62, "tensor": [[-1.94, 0.02, -0.04], [0.11, -3.14, 1.45], [-0.05, 1.3, -2.77]]}, {"site": "O14", "mean": -2.4, "tensor": [[-1.5, 0.25, 0.3], [0.25, -2.92, -1.6], [0.28, -1.41, -2.78]]}], "infrared_active_frequencies_cm-1": [60, 70, 75, 82, 99, 102, 107, 111, 119, 120, 132, 134, 137, 139, 145, 145, 150, 156, 156, 158, 162, 164, 169, 171, 178, 181, 182, 185, 191, 194, 197, 198, 198, 208, 208, 209, 213, 217, 221, 224, 224, 228, 234, 234, 236, 240, 244, 248, 249, 253, 255, 258, 259, 264, 265, 267, 272, 276, 276, 280, 288, 289, 291, 293, 294, 304, 310, 313, 316, 321, 328, 334, 336, 344, 348, 355, 355, 359, 365, 368, 375, 380, 383, 384, 389, 395, 407, 407, 409, 429, 430, 439, 445, 453, 454, 457, 459, 475, 490, 494, 498, 502, 505, 527, 536, 540, 542, 553, 556, 560, 575, 605, 642, 643, 659, 675, 680, 685, 705, 721, 741, 792, 832, 837, 838, 856, 858, 874, 874], "permittivity_that_each_adds": [1.64, 0.18, 2.9, 0.37, 1.25, 0.06, 0.22, 1.31, 0.02, 0.04, 0.03, 0.23, 0.01, 2.38, 0.11, 1.07, 0.69, 0.37, 0.34, 0.27, 0.25, 0.04, 0.01, 0.2, 0.63, 0.0, 0.43, 4.33, 0.8, 0.06, 0.0, 0.0, 0.35, 1.57, 0.06, 0.01, 0.06, 0.13, 0.06, 0.16, 0.01, 0.0, 0.37, 0.81, 0.38, 0.1, 0.18, 0.01, 0.05, 1.04, 0.11, 0.08, 0.18, 0.02, 0.01, 0.32, 0.0, 0.01, 0.17, 0.03, 0.06, 0.13, 0.02, 0.08, 0.28, 0.01, 0.0, 0.08, 0.04, 0.01, 0.02, 0.05, 0.01, 0.15, 0.12, 0.0, 0.67, 0.09, 0.0, 0.1, 0.17, 0.08, 0.16, 0.13, 0.02, 0.03, 0.02, 0.11, 0.0, 0.03, 0.04, 0.0, 0.0, 0.02, 0.01, 0.05, 0.05, 0.01, 0.02, 0.0, 0.0, 0.0, 0.03, 0.03, 0.0, 0.37, 0.0, 0.33, 0.0, 0.35, 0.38, 0.19, 0.01, 0.01, 0.15, 0.04, 0.03, 0.03, 0.01, 0.01, 0.0, 0.05, 0.0, 0.01, 0.0, 0.0, 0.0, 0.0, 0.01], "other_optical_frequencies_cm-1": [], "highest_polar_longitudinal_frequency_cm-1": 889}, "measured": ["Measured: refractive index 2.16 (single crystal, middle principal value).", "Measured: refractive index 2.17 (single crystal, greatest principal value).", "Measured: static permittivity 45 (298 K, approximate, at 50 MHz)."], "structure": {"cell": {"a": 7.677, "b": 5.484, "c": 13.432, "beta": 98.31}, "sites": [["Ca", "2a", 0.1398, 0, 0.0661], ["Ca", "2a", 0.23, 0.4196, 0.4144], ["Ca", "2a", 0.2829, 0.9034, 0.6233], ["Ca", "2a", 0.3581, 0.4278, 0.8982], ["Nb", "2a", 0.0323, 0.4177, 0.616], ["Nb", "2a", 0.0784, 0.9368, 0.823], ["Nb", "2a", 0.4119, 0.4411, 0.1742], ["Nb", "2a", 0.4739, 0.9171, 0.382], ["O", "2a", 0.0163, 0.0981, 0.6807], ["O", "2a", 0.05, 0.6866, 0.52], ["O", "2a", 0.0731, 0.206, 0.9047], ["O", "2a", 0.1171, 0.611, 0.7244], ["O", "2a", 0.1358, 0.716, 0.9269], ["O", "2a", 0.1729, 0.3327, 0.1941], ["O", "2a", 0.2225, 0.9837, 0.3899], ["O", "2a", 0.2716, 0.3151, 0.5873], ["O", "2a", 0.3269, 0.0067, 0.8022], ["O", "2a", 0.3664, 0.7328, 0.1149], ["O", "2a", 0.4128, 0.2374, 0.0617], ["O", "2a", 0.4277, 0.5947, 0.3215], ["O", "2a", 0.4608, 0.6849, 0.5213], ["O", "2a", 0.4964, 0.608, 0.7274]], "relaxed_in": "r²SCAN", "starting_structure": "a calculated one from the Materials Project"}, "ground_state": {"method": "r²SCAN", "program": "dft", "energy_above_hull_meV_per_atom": 0, "magnetic_order": "none"}, "notes_on_the_results": {"notes": ["The k-mesh may be coarse for the vibrations. It wasn't refined further, since a small error in their forces would change the static permittivity by under 4%.", "Of the 31.5 that the ions add to the mean permittivity, 4.33 comes from the vibration at 185 cm⁻¹ (kinetic energy 52% O, 36% Ca and 12% Nb) and 2.90 from that at 75 cm⁻¹ (35% Nb, 33% Ca and 31% O). The lowest vibration that adds 0.1 or more is at 60 cm⁻¹ (45% Nb, 29% Ca and 26% O), and adds 1.64. The polar vibrations' mean frequency, weighted by what each adds and taken over inverse squares, is 128 cm⁻¹.", "The lowest optical vibration's kinetic energy is 45% Nb, 29% Ca and 26% O, and the highest one's 95% O."]}, "run_times": {"this_property": ["r²SCAN DFPT Γ-point phonons, permittivity and Born charges with their ground state (44 atoms, 18 k-points, further k-points of its own for the field's response): 5.0 min on 16 vCPUs (AMD EPYC)."]}}